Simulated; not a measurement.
{"formula": "ScMnPd6", "space_group": "P4/mmm", "property": "magnetocrystalline anisotropy and orbital moments", "method": {"name": "r²SCAN with spin–orbit coupling, in the projected form, by second variation, summed by tetrahedra", "program": "dft", "known_error": "On 20 ferromagnetic metals in our tests, given their measured structures and orders, it had the measured easy direction for 16 and the anisotropy constant within a factor of two for 10, but another order can reverse its sign. r²SCAN has no unique form for spins that can tilt. On 60 random magnets with small cells, in the DFT code but with smearing, older PAW data and coarser k-meshes, the spin–orbit part in its multicollinear form, which we trust less, differed from the projected form's by a median of 21%, and had the other sign for 6. In the projected form, second variation came within 10% of self-consistent runs for 56 of the 58 of those that had both."}, "notes": ["These values belong to the calculated collinear order, which may well not be the real one, and another order would have others.", "In the calculated order, spins are parallel out to 5.57 Å, and opposed in 1/3 of the Mn–Mn pairs at 7.88 Å and in half at 8.81 Å. The real crystal's pattern can be another.", "The anisotropy is for 0 K, and includes the dipolar energy. We haven't tested the orbital moments against measurements.", "An element's sites are numbered as they come in the structure.", "The remaining notes are on the crystal's structure and ground state.", "r²SCAN can give a metal moments that are too large, or that the real one lacks, and can choose the wrong order."], "caution": "The crystal's structure or ground state is in some doubt; see the notes after the results.", "structure": {"cell": {"a": 3.939, "c": 7.883}, "sites": [["Sc", "1a", 0, 0, 0], ["Mn", "1b", 0, 0, 0.5], ["Pd", "1c", 0.5, 0.5, 0], ["Pd", "1d", 0.5, 0.5, 0.5], ["Pd", "4i", 0, 0.5, 0.2539]], "relaxed_in": "r²SCAN", "starting_structure": "a calculated one from the Alexandria database"}, "values": {"anisotropy_constant_MJ_per_m3": -0.16, "anisotropy_energy_meV_per_magnetic_atom": -0.12, "easy_plane_at_right_angles_to": "c", "direction_is_clear_of_the_k_point_error": true, "orbital_moments_μB": {"spins along c": {"Mn": 0.012, "Pd2": 0.001, "Pd3": 0.005}, "spins along a": {"Mn": 0.013, "Pd2": 0.005, "Pd3": 0.002}}}, "ground_state": {"method": "r²SCAN", "program": "dft", "energy_above_hull_meV_per_atom": 10, "magnetic_order": "antiferromagnetic", "kind_of_order_is_decided_in_this_method": false}, "notes_on_the_results": {"notes": ["Spin–orbit coupling is added to the collinear state by second variation. In r²SCAN the spin moments within atomic spheres are Mn ±4.21, Pd2 ±0.11, Pd3 ±0.07 μB.", "The spins lie in the plane at right angles to c. Along c they cost 0.120 meV per magnetic atom more, so K = −0.157 MJ/m³, to within about 0.031 from the k-points and how they are summed.", "In meV per magnetic atom, the energy along a less that along c is made of −0.048 from spin–orbit coupling in second variation with smearing, +0.047 from removing the smearing and −0.119 from the dipolar fields between the atoms (without a sample's shape). Half the change in each element's spin–orbit energy is Sc −0.001, Mn +0.027, Pd −0.068. That splits what two elements cause together equally between them, and would add up to the first part if second order were exact. The shares leave out what removing the smearing adds, so they are at best a rough guide to which element causes the anisotropy.", "Orbital moments are means over a site's atoms, projected on orthogonalised (Löwdin) atomic orbitals, in second variation, and positive where parallel to the atom's spin.", "The dipolar part is summed over the spin density of the run without spin–orbit coupling. It leaves out each atom's field on itself, taking an atom to be all the points that lie nearest to it.", "In its projected form, r²SCAN sees the spin density only along the direction that is being tested, so a tilt of the spins away from that direction has no exchange field.", "The finest k-mesh has 1,600 points. The directions' energies are summed on it by tetrahedra, which have no smearing but converge more slowly with the k-mesh. The density, the spin and orbital moments and the elements' shares have a Gaussian smearing of 0.1 eV. The PAW data and the cutoff, of 528 eV, are the defaults of the DFT code.", "The remaining notes are on the crystal's structure and ground state.", "The magnetic order is undecided, since the lowest states are too close to rank with confidence."]}, "run_times": {"this_property": ["r²SCAN single point (16 atoms, 200 k-points, spin-polarised): 74 s on 8 vCPUs (Intel Xeon).", "NumPy and SciPy, dipolar sum over the spin density: 13 s on 8 vCPUs (Intel Xeon).", "r²SCAN single point with force-theorem magnetic anisotropy, continued from the converged state (16 atoms, 200 k-points, 1,600-point k-mesh for the non-self-consistent bands, spin-polarised): 14 min on 8 vCPUs (Intel Xeon).", "Together these used 2.0 vCPU-hours."]}}